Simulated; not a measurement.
{"property": "how strain changes a hop's barrier", "host": "wurtzite AlN", "formula": "AlN", "defect": "an interstitial Ni", "symbol": "Ni_i", "method": "Plane-wave PAW DFT in our DFT code, in a supercell of 160 sites with one k-point away from Γ, Gaussian smearing of 0.01 eV and no symmetry, at 0 K and without vibrations, dispersion or spin–orbit coupling. The starts are the lowest form and the highest saddle of the lowest path for long-range travel that a search with elastic bands had found in r²SCAN, without strain and with an older build. r²SCAN relaxed the atoms to 0.005 eV/Å without strain, and to 0.01 at each strain of the series. The saddle, to twice those forces, came from a minimum-mode search that tested its curvature and order once but not its ends, and was mostly followed by relaxations across that mode and our own Newton steps along it. HSE06 and PBEsol each moved the atoms again, without strain. Each method has its own lattice and elastic constants, and its cutoff's middle is 570 eV in r²SCAN, 510 eV in HSE06 and 510 eV in PBEsol. Each relaxed cell was searched for lower electronic states, with an open shell's net spin held. A strained one starts from the unstrained structure and magnetic order, so another form may come lower under strain. Dipoles come from the stress less the perfect supercell's, averaged over the defect's own symmetry. Charged formation energies have Kumagai and Oba's correction, with r²SCAN's static permittivity and its slope in the strain. Their dipoles take the band edge's own slope, in place of the program's estimated offset. A barrier is a plain difference of energies.", "known_error": "This kind missed its check against measurements. The main methods missed five measured migration volumes, all small, by 93% of their mean size on average. Only one was in a host with a gap, germanium, where r²SCAN has the right sign but over twice the size. No saddle's anisotropy was checked. A migration volume can depend on the supercell's size, mostly in oxides and Ge. In r²SCAN a larger supercell changed 13 of 77 migration volumes by over 10% and 0.5 Å³, with a median of 19% among those. Ten of them were among the 32 in oxides, and two among the five in Ge.", "definitions": "Strain and stress are positive in tension. The conventional cell's a lies along x and its b in the plane of x and y, and tensors are listed as xx, yy, zz, yz, xz and xy. The elastic dipole is minus the formation energy's slope in the strain, with the atoms' chemical potentials fixed. The relaxation volume is that energy's slope in the pressure, where 1 Å³ is 6.24 meV/GPa. It's the crystal's change of volume at a fixed number of sites. An atom's listed neighbours are only its nearest, and may leave out bonds that are over about a tenth longer. A charged defect's values depend on where its electrons go, and have the Fermi level tied to the valence band's top unless they name the conduction band. Where a strain splits either edge, dipoles and slopes take its mean. The barrier is the saddle's energy over the lowest form's, which needn't lie beside it, and leaves out the defect's formation. The migration dipole is the saddle's less the mean over the lowest form's orientations, and a positive migration volume means that pressure raises the barrier. Under biaxial strain the crystal is a film on the named plane with a free face, and under uniaxial stress a bar along the named direction with free sides, both by linear elasticity. Slopes are for the printed orientation under each equivalent plane or direction. The series takes at each sign the one that lowers the energy most, as if the defect could turn, and does so for the form and the saddle separately, so it gives the easiest copy of this hop, which needn't be enough for long-range travel. The barrier's slopes hold only while a strain splits the lowest form's orientations by less than kT.", "notes": ["This charge needn't be the stable one at a given Fermi level.", "Without strain, one such path runs only within one plane, or any equivalent one, and the search found none as low that spreads further.", "All the methods share a supercell and k-point that needn't have the host's symmetry. Where an unpaired electron has nearly equal orbitals to choose from, that can pick one or turn the dipole.", "At some strains the program doubted the state or energy of the saddle (changed_orbitals)."], "host_crystal": {"space_group": "P6_3mc", "a_b_c_Å": {"r²SCAN": [3.107, 3.107, 4.979], "HSE06": [3.105, 3.105, 4.968], "PBEsol": [3.113, 3.113, 4.982]}, "volume_per_atom_Å3": {"r²SCAN": 10.41, "HSE06": 10.37, "PBEsol": 10.45}, "bulk_modulus_GPa": {"r²SCAN": 210, "HSE06": 212, "PBEsol": 200}, "elastic_constants_in_r²SCAN_GPa": {"C11": 407, "C12": 137, "C13": 105, "C33": 383, "C44": 123, "C66": 135}, "band_gap_eV": {"r²SCAN": 4.91, "HSE06": 5.62, "PBEsol": 4.11}, "gap_under_pressure_meV_per_GPa": {"r²SCAN": 42.1, "HSE06": 43.7, "PBEsol": 41.2}}, "lowest_form": {"charge": 2, "net_spin_μB": 2, "structure_in_r²SCAN": {"point_group_within_0.04_Å": "3m", "in_words": "One Ni lies between the sites, with 3 N at 2.05 Å, 3 Al at 2.22 Å, 3 N at 2.23 Å and 3 Al at 2.54 to 2.55 Å. The largest moments, in μB, are 1.37 on Ni.", "nearest_atoms_Å": ["Ni 0.00 0.00 0.00", "N -1.53 -0.89 1.03", "N 1.53 -0.89 1.03", "N 0.00 1.77 1.03", "Al 1.73 -1.00 -0.96", "Al -1.73 -1.00 -0.96", "Al 0.00 2.00 -0.96", "N 1.52 0.88 -1.38", "N 0.00 -1.76 -1.38", "N -1.52 0.88 -1.38", "Al -1.62 0.93 1.73", "Al 1.62 0.93 1.73", "Al 0.00 -1.87 1.73"]}, "Bader_charges_and_volumes_in_r²SCAN": "Ni +0.72 e and 8.4 Å³; the perfect host's Al +2.50 e and 3.7 Å³; the perfect host's N -2.50 e and 17.1 Å³", "elastic_dipole_eV": {"r²SCAN": [6.4, 6.4, 18.5, 0.0, 0.0, 0.0], "HSE06": [6.0, 6.0, 17.6, 0.0, 0.0, 0.0], "PBEsol": [5.7, 5.7, 17.6, 0.0, 0.0, 0.0]}, "relaxation_volume_Å3": {"r²SCAN": 8.3, "HSE06": 7.8, "PBEsol": 8.2}, "relaxation_volume_with_the_Fermi_level_at_the_conduction_band_Å3": {"r²SCAN": 21.8, "HSE06": 21.8, "PBEsol": 21.4}}, "saddle": {"charge": 2, "net_spin_μB": 2, "structure_in_r²SCAN": {"point_group_within_0.04_Å": "m", "in_words": "One Ni lies between the sites, with 2 N at 1.77 to 1.89 Å, 2 Al at 2.17 to 2.23 Å and 2 Al at 2.56 to 2.57 Å. One Al lies between the sites, with 4 N at 1.83 to 1.96 Å, 1 Ni at 2.23 Å and 3 Al at 2.50 to 2.59 Å. A site of Al, which in the perfect crystal has 4 neighbours at a mean 1.89 Å, is empty, with 3 N at 1.97 to 2.02 Å and 1 N at 2.41 Å from its middle. The host's other largest moves are N by 0.51 Å and Al by 0.41 Å. The largest moments, in μB, are 1.34 on Ni and 0.12 on N.", "nearest_atoms_Å": ["Al -0.34 0.19 -1.00", "Ni 0.61 -0.34 0.95", "N -0.23 0.13 2.45", "N -1.85 -0.77 -0.68", "N -0.26 1.99 -0.68", "N 1.34 -0.78 -0.73", "N -0.29 0.16 -2.94", "Al 1.41 -0.81 2.92", "Al -1.96 -0.83 -2.60", "Al -0.27 2.12 -2.60", "Al 2.91 0.17 -0.05", "Al 1.31 -2.60 -0.06", "Al 1.39 -0.81 -2.64"]}, "Bader_charges_and_volumes_in_r²SCAN": "Ni +0.62 e and 11.0 Å³; Al +2.48 e and 3.4 Å³", "elastic_dipole_eV": {"r²SCAN": [7.2, 7.4, 35.9, 0.6, -1.1, 0.2], "HSE06": [6.5, 6.9, 35.8, 1.0, -1.7, 0.4], "PBEsol": [8.7, 8.0, 32.5, -1.3, 2.3, -0.5]}, "relaxation_volume_Å3": {"r²SCAN": 13.8, "HSE06": 13.4, "PBEsol": 14.0}, "relaxation_volume_with_the_Fermi_level_at_the_conduction_band_Å3": {"r²SCAN": 27.3, "HSE06": 27.4, "PBEsol": 27.2}}, "hop": {"largest_moves_between_its_ends": "Ni by (-1.6, -2.7, 0.0) Å", "barrier_eV": {"r²SCAN": 1.9, "HSE06": 1.99, "PBEsol": 1.63}, "migration_dipole_eV": {"r²SCAN": [0.8, 1.0, 17.4, 0.6, -1.1, 0.2], "HSE06": [0.5, 0.9, 18.2, 1.0, -1.7, 0.4], "PBEsol": [3.0, 2.4, 14.9, -1.3, 2.3, -0.5]}, "migration_volume_Å3": {"r²SCAN": 5.4, "HSE06": 5.5, "PBEsol": 5.8}, "slopes_of_the_barrier": {"meV_per_%_of_biaxial_strain": {"(0 0 1)": {"r²SCAN": 78, "HSE06": 91, "PBEsol": 36}}, "meV_per_%_of_strain_under_uniaxial_stress": {"[1 0 0], [0 1 0]": {"r²SCAN": 29, "HSE06": 35, "PBEsol": 9}, "[1 1 0]": {"r²SCAN": 25, "HSE06": 27, "PBEsol": 21}}}, "classical_rates_with_an_assumed_prefactor_of_1e13_per_s": {"at_400_°C": {"log10_of_hops_per_s": {"r²SCAN": -1.2, "HSE06": -1.9, "PBEsol": 0.8}, "factor_at_1_GPa_of_pressure": {"r²SCAN": 0.56, "HSE06": 0.55, "PBEsol": 0.53}, "range_of_the_methods_in_decades": 2.7}, "at_1000_°C": {"log10_of_hops_per_s": {"r²SCAN": 5.5, "HSE06": 5.1, "PBEsol": 6.5}, "factor_at_1_GPa_of_pressure": {"r²SCAN": 0.73, "HSE06": 0.73, "PBEsol": 0.72}, "range_of_the_methods_in_decades": 1.4}}}, "agreement_of_the_methods": "Each of the defect's volumes and slopes has 3 methods. Of the 8 that aren't close to zero, they agree on every sign, and their range is a median 6% of the largest size. With r²SCAN in VASP at 600 eV, on the same lattice, elastic constants and k-points, the migration volume is 5.4 Å³ against 5.4, which differs by 0% of the host's volume per atom. Its dipole's components change by up to 0.1 eV and its principal values by 0.1, of at most 17.5.", "series_in_r²SCAN": {"hydrostatic_pressure": {"volume_change_%": [-1.5, 0.0, 1.5], "pressure_GPa": [3.24, 0.0, -3.05], "lowest_form": {"mean_distance_from_Ni_to_its_6_nearest_N_Å": [2.132, 2.143, 2.153]}, "saddle": {"mean_distance_from_Ni_to_its_2_nearest_N_Å": [1.831, 1.834, 1.836]}, "barrier_eV": [2.005, 1.898, 1.792]}, "biaxial_strain_on_(0 0 1)": {"strain_%": [-2.0, -1.0, 0.0, 1.0, 2.0], "stress_GPa": [-10.58, -5.08, 0.0, 4.68, 8.97], "volume_change_per_unit_strain": 1.45, "lowest_form": {"mean_distance_from_Ni_to_its_6_nearest_N_Å": [2.125, 2.134, 2.143, 2.152, 2.161]}, "saddle": {"mean_distance_from_Ni_to_its_2_nearest_N_Å": [1.846, 1.842, 1.834, 1.811, 1.796]}, "barrier_eV": [1.696, 1.807, 1.898, 1.958, 1.976]}, "uniaxial_stress_along_[1 0 0]_unless_another_is_named": {"strain_%": [-1.0, 0.0, 1.0], "stress_GPa": [-3.56, 0.0, 3.39], "volume_change_per_unit_strain": 0.52, "lowest_form": {"mean_distance_from_Ni_to_its_6_nearest_N_Å": [2.14, 2.143, 2.146]}, "saddle": {"direction": ["[1 0 0]", null, "[1 1 0]"], "mean_distance_from_Ni_to_its_2_nearest_N_Å": [1.837, 1.834, 1.831]}, "barrier_eV": [1.863, 1.898, 1.921]}}, "run_times": ["r²SCAN relaxation and search for lower states of the perfect supercell, in our DFT code (160 atoms): 79 s on 8 vCPUs (AMD EPYC).", "r²SCAN relaxation and search for lower states, in our DFT code (161 atoms): 125 s on 8 vCPUs (AMD EPYC).", "r²SCAN relaxations and searches for lower states under strain of the perfect supercell, in our DFT code, 4 runs (160 atoms): 119 to 241 s each on 8 vCPUs (AMD EPYC).", "r²SCAN relaxations and searches for lower states under strain, in our DFT code (161 atoms): 781 s on 8 vCPUs (AMD EPYC).", "r²SCAN saddle search and search for lower states, in our DFT code (161 atoms): 765 s on 8 vCPUs (AMD EPYC).", "r²SCAN saddle searches and searches for lower states under strain, in our DFT code (161 atoms): 4,596 s on 8 vCPUs (Intel Xeon).", "HSE06 relaxation and search for lower states of the perfect supercell, in our DFT code (160 atoms): 27 s on one H200.", "HSE06 relaxation and search for lower states, in our DFT code (161 atoms): 21 s on one H200.", "HSE06 saddle search and search for lower states, in our DFT code (161 atoms): 33 s on one H200.", "PBEsol relaxation and search for lower states of the perfect supercell, in our DFT code (160 atoms): 36 s on 8 vCPUs (AMD EPYC).", "PBEsol relaxation and search for lower states, in our DFT code (161 atoms): 173 s on 8 vCPUs (Intel Xeon).", "PBEsol saddle search and search for lower states, in our DFT code (161 atoms): 834 s on 8 vCPUs (Intel Xeon)."]}